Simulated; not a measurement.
{"material": "amorphous Si₀.₉Ho₀.₁O₁.₉₅ on Si", "family": "amorphous insulators on silicon, germanium and other cubic channels", "design": {"channel": "Si", "host": "Si", "guest": "Ho", "share": 0.1, "nitrogen": 0}, "what": "band alignment of amorphous Si₀.₉Ho₀.₁O₁.₉₅ and Si(001), as the mean of 10 stacks", "method": "A stack is periodic, with two abrupt interfaces on Si(001), and has no native oxide, interlayer, hydrogen or fixed charge. The insulator has just enough extra anions to take the electrons of the faces' cut bonds. The insulator was melted and quenched between the faces by the learned potential PET-MAD, with every mass set to 25 u, under restraints that keep the channel whole, its back bonds free of anions, the anions apart and the film unpolarised. Then r²SCAN relaxed it for up to about eight steps at one k-point, with the channel's inner planes held, and lined up the two sides by the potentials at their atoms. The insulator's edges are medians over 6 cells of the glass alone, which PET-MAD quenched and r²SCAN relaxed. They are from PBE0 with 1/ε∞ of exact exchange, in one snapshot of PET-MAD's zero-point and 300 K vibrations. The channel's edges are HSE06's at r²SCAN's lattice, with the valence edge raised as spin–orbit coupling raises r²SCAN's. The code is our DFT code, but for the channel's lattice and spin–orbit shift and the glass's ε∞, which are VASP's. The optical permittivity is from r²SCAN in VASP.", "check_against_measurements": {"summary": "This method failed its check, against internal photoemission from one group on 12 channels and photoemission from seven groups on silicon. Between channels, a change in the insulator's conduction edge over the channel's valence edge was 0.68 eV off (root mean square), where 0.5 was allowed and predicting no change gives 0.70. A change of insulator was 0.69 eV off for electrons, against 0.64, and 0.87 for holes, against 0.92. Without silica, both were about twice as far off as predicting no change. Against internal photoemission, the conduction edges of insulators other than silica lay 0.5 eV too low on silicon, on average, and 0.5 eV too high on germanium. Barriers for holes were 0.7 eV too high on average, and Al₂O₃'s and HfO₂'s on silicon 0.9 to 2.3 eV too high. Nine of the alloy channels weren't compared, SiGe among them. The channel's gap, which the barrier for electrons subtracts, is unchecked, as are the density, the permittivity and the bonds.", "properties": {}}, "known_limit": "Where our DFT code holds a lanthanide's 4f shell in the core, it uses pslibrary's PAW files with an added f projector. That projector was set by agreement with VASP, so a repeat in VASP isn't wholly independent.", "caveats": ["The potential feels no long-range field, and it sets where the ions near the interface end up, and so the interface's dipole. Melting eight pairs again in r²SCAN moved their mean barriers by up to 0.7 eV, and the standard errors leave that out.", "A stack has a gap if r²SCAN gives it over 0.3 eV at its one k-point. The others are averaged in, and the mean is unsound if they are the majority.", "The learned potential treated Ho as Y. DFT has Ho with its 4f shell in the core, so the edges leave out any 4f levels.", "By our own rule, a cell is partly crystallised if its cations' strongest Bragg peak is over half a perfect crystal's. Glassy ones have 0.15 to 0.4 of it, and some lie between.", "The hybrid's gaps of these glasses can miss those of real films by about 2 eV either way. Silica's is 9.9 eV against a measured 8.9 (Afanas'ev and Stesmans, 2000)."], "against_photoemission": "This very pair wasn't compared. In the check's SiO₂ on Si, the insulator's conduction edge over the channel's valence edge is 0.11 eV below the median of 3 series of measurements (whose values span 0.2 eV), and the barrier for holes is 1.13 eV above the median of 5 series of measurements (whose values span 0.5 eV). This design may miss by another amount.", "percent_of_stacks_with_a_gap": 50.0, "channel_gap_ev": 1.117, "values": {"electron_barrier_ev": 2.979, "hole_barrier_ev": 4.605, "insulator_gap_ev": 8.701, "density_g_cm3": 2.855, "optical_permittivity": 2.302}, "standard_errors_of_sampling": {"electron_barrier_ev": 0.28, "hole_barrier_ev": 0.288, "insulator_gap_ev": 0.098, "density_g_cm3": 0.047, "optical_permittivity": 0.026}, "standard_deviation_between_stacks_ev": 0.855, "with_the_glass_edges_from": {"r2scan": {"electron_barrier_ev": 1.961, "hole_barrier_ev": 2.249}, "hse06": {"electron_barrier_ev": 2.241, "hole_barrier_ev": 3.079}, "dielectric_dependent_pbe0_at_rest": {"electron_barrier_ev": 3.184, "hole_barrier_ev": 4.712}}, "partly_crystallised_but_counted_with_the_rest": {"stacks": "0 of 10", "cells_of_the_glass": "0 of 6"}, "definitions": "The barrier for holes is the channel's valence edge less the insulator's, and that for electrons is the insulator's conduction edge less the channel's. By our own rule, the glass's valence edge passes over one filled level for every 20 anions, which in oxides usually puts it 0.2 to 0.7 eV under the highest, and with nitrogen can put it further. Its conduction edge passes over up to as many empty levels that are spread over fewer than ten atoms.", "run_times": ["r²SCAN and HSE06 on the channel's crystal in our DFT code (8 atoms): 26 s on 16 vCPUs (Intel Xeon).", "melt, quench and vibrations of the glass with PET-MAD, 6 runs (115 atoms): 1,109 to 2,383 s each on 4 vCPUs (AMD EPYC, Intel Xeon).", "r²SCAN relaxation of the glass in our DFT code, 6 runs (115 atoms): 134 to 605 s each on 16 vCPUs (AMD EPYC, Intel Xeon).", "levels of the glass in our DFT code, once with HSE06 and twice with dielectric-dependent PBE0, 6 runs (115 atoms): 195 to 886 s each on 16 vCPUs (AMD EPYC, Intel Xeon).", "melt and quench of the insulator on the channel with PET-MAD, 10 runs (228 atoms): 553 to 1,497 s each on 16 vCPUs (AMD EPYC, Intel Xeon).", "r²SCAN relaxation of the stack in our DFT code, 10 runs (228 atoms): 93 to 312 s each on 16 vCPUs (AMD EPYC, Intel Xeon)."]}